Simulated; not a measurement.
{"series": "A free film of wurtzite (P6₃mc) ZnO with (11-20) faces, 10 layers of cations thick, at its crystal's own lattice, with n × (HF taken up) on each face of the cell", "what_changes": "the number n", "about": "These values are gathered from the members' own records, and the series may have further members that aren't given here. A pair of members is compared in the methods that have both. The methods disagree on it if two put it in opposite orders, each by more than any stated margin, and it's otherwise too close to tell if one is within that margin. Signs are counted likewise. A percentage is null where the mean size is within the margin. Agreement between methods doesn't show that they're right.", "quantities": [{"quantity": "the mean surface energy of its two faces, against free HF at 0 K, in J/m²", "methods_and_checks": ["Single points, in VASP unless another code is named, on r²SCAN+rVV10 structures that the learned potential PET-MAD searched, at 0 K with static nuclei. One-shot HSE06 is HSE06's energy and levels on r²SCAN+rVV10's orbitals, without self-consistency. It hasn't been checked against measurements. A search with twice the effort, from another seed, found a lower form, by over 0.02 J/m², in 3 of 34 films with an ending or moved ions that keep their phase. The largest gain was 0.09 J/m², or 8% of their mean surface energy. The records give the forms so found, but a film with no such start may have missed as much."], "members": [{"member": "n = 1", "note": "It was cut through a plane of cations, which left at least one face grooved or stepped, with its outer plane only partly filled. Its layers here are equal groups of cations in order of their heights as cut, and one may span two planes. It lies on another cut of the crystal than the one that breaks the fewest bonds, on which it ended higher or left its phase. Like films may lie on either cut, and a difference between them can be mainly due to that. The bare film that its change counts from lies on another cut of the crystal, so that change includes rearranging the film from one cut to the other.", "r²SCAN+rVV10": 0.473, "r²SCAN": 0.335, "PBEsol": 0.322, "LDA": 0.355, "one-shot HSE06": 0.286}, {"member": "n = 3", "r²SCAN+rVV10": -1.219, "r²SCAN": -1.236, "PBEsol": -1.079, "LDA": -1.44, "one-shot HSE06": -1.078}], "agreement": {"margin": 0.02, "all methods": {"on_each_member's_sign": {"agree": 2, "disagree": 0}, "on_each_pair's_order": {"agree": 1, "disagree": 0}}, "r²SCAN against r²SCAN+rVV10": {"on_each_member's_sign": {"agree": 2, "disagree": 0}, "on_each_pair's_order": {"agree": 1, "disagree": 0}, "mean_difference": -0.0775, "mean_absolute_difference_as_percent_of_the_mean_size": 9.2, "mean_absolute_difference_in_changes_between_members_as_percent_of_their_mean_size": 7.2}, "PBEsol against r²SCAN+rVV10": {"on_each_member's_sign": {"agree": 2, "disagree": 0}, "on_each_pair's_order": {"agree": 1, "disagree": 0}, "mean_difference": -0.0055, "mean_absolute_difference_as_percent_of_the_mean_size": 17.2, "mean_absolute_difference_in_changes_between_members_as_percent_of_their_mean_size": 17.2}, "LDA against r²SCAN+rVV10": {"on_each_member's_sign": {"agree": 2, "disagree": 0}, "on_each_pair's_order": {"agree": 1, "disagree": 0}, "mean_difference": -0.169, "mean_absolute_difference_as_percent_of_the_mean_size": 20.0, "mean_absolute_difference_in_changes_between_members_as_percent_of_their_mean_size": 6.1}, "one-shot HSE06 against r²SCAN+rVV10": {"on_each_member's_sign": {"agree": 2, "disagree": 0}, "on_each_pair's_order": {"agree": 1, "disagree": 0}, "mean_difference": -0.023, "mean_absolute_difference_as_percent_of_the_mean_size": 19.4, "mean_absolute_difference_in_changes_between_members_as_percent_of_their_mean_size": 19.4}}}, {"quantity": "the film's energy over the compound's usual crystal, against free HF at 0 K, in meV per cation", "methods_and_checks": ["Single points, in VASP unless another code is named, on r²SCAN+rVV10 structures that the learned potential PET-MAD searched, at 0 K with static nuclei. One-shot HSE06 is HSE06's energy and levels on r²SCAN+rVV10's orbitals, without self-consistency. It hasn't been checked against measurements. A search with twice the effort, from another seed, found a lower form, by over 0.02 J/m², in 3 of 34 films with an ending or moved ions that keep their phase. The largest gain was 0.09 J/m², or 8% of their mean surface energy. The records give the forms so found, but a film with no such start may have missed as much."], "members": [{"member": "n = 1", "note": "It was cut through a plane of cations, which left at least one face grooved or stepped, with its outer plane only partly filled. Its layers here are equal groups of cations in order of their heights as cut, and one may span two planes. It lies on another cut of the crystal than the one that breaks the fewest bonds, on which it ended higher or left its phase. Like films may lie on either cut, and a difference between them can be mainly due to that. The bare film that its change counts from lies on another cut of the crystal, so that change includes rearranging the film from one cut to the other.", "r²SCAN+rVV10": 85.8, "r²SCAN": 60.9, "PBEsol": 58.5, "LDA": 64.5, "one-shot HSE06": 51.9}, {"member": "n = 3", "r²SCAN+rVV10": -221.5, "r²SCAN": -224.4, "PBEsol": -195.9, "LDA": -261.6, "one-shot HSE06": -195.8}], "agreement": {"margin": 3.0, "all methods": {"on_each_member's_sign": {"agree": 2, "disagree": 0}, "on_each_pair's_order": {"agree": 1, "disagree": 0}}, "r²SCAN against r²SCAN+rVV10": {"on_each_member's_sign": {"agree": 2, "disagree": 0}, "on_each_pair's_order": {"agree": 1, "disagree": 0}, "mean_difference": -13.9, "mean_absolute_difference_as_percent_of_the_mean_size": 9.0, "mean_absolute_difference_in_changes_between_members_as_percent_of_their_mean_size": 7.2}, "PBEsol against r²SCAN+rVV10": {"on_each_member's_sign": {"agree": 2, "disagree": 0}, "on_each_pair's_order": {"agree": 1, "disagree": 0}, "mean_difference": -0.85, "mean_absolute_difference_as_percent_of_the_mean_size": 17.2, "mean_absolute_difference_in_changes_between_members_as_percent_of_their_mean_size": 17.2}, "LDA against r²SCAN+rVV10": {"on_each_member's_sign": {"agree": 2, "disagree": 0}, "on_each_pair's_order": {"agree": 1, "disagree": 0}, "mean_difference": -30.7, "mean_absolute_difference_as_percent_of_the_mean_size": 20.0, "mean_absolute_difference_in_changes_between_members_as_percent_of_their_mean_size": 6.1}, "one-shot HSE06 against r²SCAN+rVV10": {"on_each_member's_sign": {"agree": 2, "disagree": 0}, "on_each_pair's_order": {"agree": 1, "disagree": 0}, "mean_difference": -4.1, "mean_absolute_difference_as_percent_of_the_mean_size": 19.4, "mean_absolute_difference_in_changes_between_members_as_percent_of_their_mean_size": 19.4}}}, {"quantity": "the film's gap, in eV", "methods_and_checks": ["Single points, in VASP unless another code is named, on r²SCAN+rVV10 structures that the learned potential PET-MAD searched, at 0 K with static nuclei. One-shot HSE06 is HSE06's energy and levels on r²SCAN+rVV10's orbitals, without self-consistency. The crystals' ionisation energies in HSE06, one-shot or self-consistent, against 9 from photoemission on oxides and GaN: 7% off on average (our mark is 10%), and 3 are too large in size; the changes between them are 71% off (mark 50%), and 24 of 27 go the right way. This missed our marks. A search with twice the effort, from another seed, found a lower form, by over 0.02 J/m², in 3 of 34 films with an ending or moved ions that keep their phase. The largest gain was 0.09 J/m², or 8% of their mean surface energy. The records give the forms so found, but a film with no such start may have missed as much. With hydrogen on the faces, the levels depend on which of several nearly tied arrangements is lowest. In 33 of our first 94 watered films with several forms, those within 0.1 eV of each other differed by over 0.5 eV in the vacuum's step, and by up to 1.9 eV, or 30% of an ionisation energy. One-shot gaps are wider than self-consistent ones by 10% in TiO2, 32% in CeO2, and within 5% of them in our other compounds that had both."], "members": [{"member": "n = 1", "note": "It was cut through a plane of cations, which left at least one face grooved or stepped, with its outer plane only partly filled. Its layers here are equal groups of cations in order of their heights as cut, and one may span two planes. It lies on another cut of the crystal than the one that breaks the fewest bonds, on which it ended higher or left its phase. Like films may lie on either cut, and a difference between them can be mainly due to that. The bare film that its change counts from lies on another cut of the crystal, so that change includes rearranging the film from one cut to the other.", "r²SCAN+rVV10": 1.49, "one-shot HSE06": 2.84}, {"member": "n = 3", "r²SCAN+rVV10": 1.61, "one-shot HSE06": 2.99}], "agreement": {"margin": 0.05, "one-shot HSE06 against r²SCAN+rVV10": {"on_each_member's_sign": {"agree": 2, "disagree": 0}, "on_each_pair's_order": {"agree": 1, "disagree": 0}, "mean_difference": 1.36, "mean_absolute_difference_as_percent_of_the_mean_size": 88.1, "mean_absolute_difference_in_changes_between_members_as_percent_of_their_mean_size": 25.0}}}, {"quantity": "the crystal's ionisation energy through the film's faces, as their mean, in eV", "methods_and_checks": ["Single points, in VASP unless another code is named, on r²SCAN+rVV10 structures that the learned potential PET-MAD searched, at 0 K with static nuclei. One-shot HSE06 is HSE06's energy and levels on r²SCAN+rVV10's orbitals, without self-consistency. The crystals' ionisation energies in HSE06, one-shot or self-consistent, against 9 from photoemission on oxides and GaN: 7% off on average (our mark is 10%), and 3 are too large in size; the changes between them are 71% off (mark 50%), and 24 of 27 go the right way. This missed our marks. A search with twice the effort, from another seed, found a lower form, by over 0.02 J/m², in 3 of 34 films with an ending or moved ions that keep their phase. The largest gain was 0.09 J/m², or 8% of their mean surface energy. The records give the forms so found, but a film with no such start may have missed as much. With hydrogen on the faces, the levels depend on which of several nearly tied arrangements is lowest. In 33 of our first 94 watered films with several forms, those within 0.1 eV of each other differed by over 0.5 eV in the vacuum's step, and by up to 1.9 eV, or 30% of an ionisation energy. One-shot gaps are wider than self-consistent ones by 10% in TiO2, 32% in CeO2, and within 5% of them in our other compounds that had both."], "members": [{"member": "n = 1", "note": "It was cut through a plane of cations, which left at least one face grooved or stepped, with its outer plane only partly filled. Its layers here are equal groups of cations in order of their heights as cut, and one may span two planes. It lies on another cut of the crystal than the one that breaks the fewest bonds, on which it ended higher or left its phase. Like films may lie on either cut, and a difference between them can be mainly due to that. The bare film that its change counts from lies on another cut of the crystal, so that change includes rearranging the film from one cut to the other.", "r²SCAN+rVV10": 6.17, "one-shot HSE06": 7.23}, {"member": "n = 3", "r²SCAN+rVV10": 6.81, "one-shot HSE06": 7.87}], "agreement": {"margin": 0.05, "one-shot HSE06 against r²SCAN+rVV10": {"on_each_member's_sign": {"agree": 2, "disagree": 0}, "on_each_pair's_order": {"agree": 1, "disagree": 0}, "mean_difference": 1.06, "mean_absolute_difference_as_percent_of_the_mean_size": 16.3, "mean_absolute_difference_in_changes_between_members_as_percent_of_their_mean_size": 0.0}}}, {"quantity": "the energy of the change from the bare film, against free HF at 0 K, in eV for each (HF taken up)", "methods_and_checks": ["Single points, in VASP unless another code is named, on r²SCAN+rVV10 structures that the learned potential PET-MAD searched, at 0 K with static nuclei. One-shot HSE06 is HSE06's energy and levels on r²SCAN+rVV10's orbitals, without self-consistency. It hasn't been checked against measurements. A search with twice the effort, from another seed, found a lower form, by over 0.02 J/m², in 3 of 34 films with an ending or moved ions that keep their phase. The largest gain was 0.09 J/m², or 8% of their mean surface energy. The records give the forms so found, but a film with no such start may have missed as much."], "members": [{"member": "n = 1", "note": "It was cut through a plane of cations, which left at least one face grooved or stepped, with its outer plane only partly filled. Its layers here are equal groups of cations in order of their heights as cut, and one may span two planes. It lies on another cut of the crystal than the one that breaks the fewest bonds, on which it ended higher or left its phase. Like films may lie on either cut, and a difference between them can be mainly due to that. The bare film that its change counts from lies on another cut of the crystal, so that change includes rearranging the film from one cut to the other.", "r²SCAN+rVV10": -1.593, "r²SCAN": -1.507, "PBEsol": -1.315, "LDA": -1.569, "one-shot HSE06": -1.369}, {"member": "n = 3", "r²SCAN+rVV10": -1.555, "r²SCAN": -1.453, "PBEsol": -1.287, "LDA": -1.61, "one-shot HSE06": -1.282}], "agreement": {"margin": 0.03, "all methods": {"on_each_member's_sign": {"agree": 2, "disagree": 0}, "on_each_pair's_order": {"agree": 0, "disagree": 1}}, "r²SCAN against r²SCAN+rVV10": {"on_each_member's_sign": {"agree": 2, "disagree": 0}, "on_each_pair's_order": {"agree": 1, "disagree": 0}, "mean_difference": 0.094, "mean_absolute_difference_as_percent_of_the_mean_size": 6.0, "mean_absolute_difference_in_changes_between_members_as_percent_of_their_mean_size": 42.1}, "PBEsol against r²SCAN+rVV10": {"on_each_member's_sign": {"agree": 2, "disagree": 0}, "on_each_pair's_order": {"agree": 0, "disagree": 0, "too_close_to_tell": 1}, "mean_difference": 0.273, "mean_absolute_difference_as_percent_of_the_mean_size": 17.3, "mean_absolute_difference_in_changes_between_members_as_percent_of_their_mean_size": 26.3}, "LDA against r²SCAN+rVV10": {"on_each_member's_sign": {"agree": 2, "disagree": 0}, "on_each_pair's_order": {"agree": 0, "disagree": 1}, "mean_difference": -0.0155, "mean_absolute_difference_as_percent_of_the_mean_size": 2.5, "mean_absolute_difference_in_changes_between_members_as_percent_of_their_mean_size": 207.9}, "one-shot HSE06 against r²SCAN+rVV10": {"on_each_member's_sign": {"agree": 2, "disagree": 0}, "on_each_pair's_order": {"agree": 1, "disagree": 0}, "mean_difference": 0.248, "mean_absolute_difference_as_percent_of_the_mean_size": 15.8, "mean_absolute_difference_in_changes_between_members_as_percent_of_their_mean_size": 128.9}}}, {"quantity": "the mean surface stress, in N/m", "methods_and_checks": ["Single points, in VASP unless another code is named, on r²SCAN+rVV10 structures that the learned potential PET-MAD searched, at 0 K with static nuclei. One-shot HSE06 is HSE06's energy and levels on r²SCAN+rVV10's orbitals, without self-consistency. It hasn't been checked against measurements. A search with twice the effort, from another seed, found a lower form, by over 0.02 J/m², in 3 of 34 films with an ending or moved ions that keep their phase. The largest gain was 0.09 J/m², or 8% of their mean surface energy. The records give the forms so found, but a film with no such start may have missed as much."], "members": [{"member": "n = 1", "note": "It was cut through a plane of cations, which left at least one face grooved or stepped, with its outer plane only partly filled. Its layers here are equal groups of cations in order of their heights as cut, and one may span two planes. It lies on another cut of the crystal than the one that breaks the fewest bonds, on which it ended higher or left its phase. Like films may lie on either cut, and a difference between them can be mainly due to that. The bare film that its change counts from lies on another cut of the crystal, so that change includes rearranging the film from one cut to the other.", "r²SCAN+rVV10": 0.27}, {"member": "n = 3", "r²SCAN+rVV10": 0.14}]}, {"quantity": "the polar shift in the film's middle, as a percentage of the crystal's", "methods_and_checks": ["Single points, in VASP unless another code is named, on r²SCAN+rVV10 structures that the learned potential PET-MAD searched, at 0 K with static nuclei. One-shot HSE06 is HSE06's energy and levels on r²SCAN+rVV10's orbitals, without self-consistency. It hasn't been checked against measurements. A search with twice the effort, from another seed, found a lower form, by over 0.02 J/m², in 3 of 34 films with an ending or moved ions that keep their phase. The largest gain was 0.09 J/m², or 8% of their mean surface energy. The records give the forms so found, but a film with no such start may have missed as much. With hydrogen on the faces, the levels depend on which of several nearly tied arrangements is lowest. In 33 of our first 94 watered films with several forms, those within 0.1 eV of each other differed by over 0.5 eV in the vacuum's step, and by up to 1.9 eV, or 30% of an ionisation energy."], "members": [{"member": "n = 1", "note": "It was cut through a plane of cations, which left at least one face grooved or stepped, with its outer plane only partly filled. Its layers here are equal groups of cations in order of their heights as cut, and one may span two planes. It lies on another cut of the crystal than the one that breaks the fewest bonds, on which it ended higher or left its phase. Like films may lie on either cut, and a difference between them can be mainly due to that. The bare film that its change counts from lies on another cut of the crystal, so that change includes rearranging the film from one cut to the other.", "r²SCAN+rVV10": 100.0}, {"member": "n = 3", "r²SCAN+rVV10": 100.0}]}]}